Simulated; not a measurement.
{"what": "The passage of one In atom through monolayer 1T-HfS₂ with two S vacancies, one in each face and as close as they can be.", "series": ["Metals through monolayer 1T-HfS₂ with two S vacancies, one in each face and as close as they can be (the metal changes)", "In through openings in monolayer 1T-HfS₂ (the opening changes)", "In through sheets with two chalcogen vacancies, one in each face and as close as they can be (the sheet changes)"], "method": "Plane-wave PAW DFT in our DFT code, with a smooth cutoff about 360 eV, Gaussian smearing of 0.01 eV, a dipole correction and a search for lower electronic states at each minimum and top. Structures, and every value that names no other method, are from r²SCAN+rVV10 on Γ alone, at its own lattice constant. The values of HSE06+rVV10, rev-vdW-DF2, RPBE are single points at those structures, and not their own minima or saddles. HSE06's rVV10 has our DFT code's own fitted damping. RPBE has no dispersion. Each value under energies includes the change that r²SCAN+rVV10 gave on a Γ-centred 3×3 k-mesh. The periodic cell is neutral, with one guest, and the sheet free-standing, with no substrate, metal film or field. Energies are static, with no zero-point or thermal terms, and with collinear spin and no spin–orbit coupling.", "search": "The learned potential PET-MAD-S 1.6 proposed the structures: it dropped the atom on up to ten spots of each face (or of one, where they're alike) and put it at 16 random places in the sheet, all within 3.4 Å of the defect's middle, and relaxed 7 ways through, of which 3 had their minima relaxed in DFT. The minima and tops given here were then relaxed in r²SCAN+rVV10, with every atom free and the cell fixed, the tops by a climbing elastic band. The atom was also dropped into the widest channel in r²SCAN+rVV10 itself. The path is the lowest over all those hops, which may be joined through copies by symmetry. Hops that looked far lower than the highest weren't climbed. No path was tried on which the atom stays behind in place of one of the sheet's, so a lower route may exist. The landings and the path were chosen on the coarser k-mesh. In choosing the deepest minimum, one more within 0.15 eV of the lowest was also compared on the finer one.", "lab_check": "The barriers are unchecked, as we found no measured one for a metal's passage through a known opening. Against related measurements, mostly on supported sheets or bulk crystals, r²SCAN+rVV10 missed two of our marks. Taking a top under the free atom's energy plus 0.3 eV as passable, it gave 4 of 5 reported outcomes (3 of them inferred with DFT's help), but not the only one that was blocked, Au at bilayer silica. For K on graphene it gave a binding 46% (0.46 eV) stronger, and a height just over 7% lower, than those on graphite, against marks of 25% and 7%. It met our marks on 6 bond lengths in graphene's holes (1.2% off on average; 4 are EXAFS fits of N-doped carbon powders) and on adatoms' sites and magnetism (5 of 6 right, but not Co's site).", "known_errors": "The search can miss a lower path or minimum. A second one, with other random starts and twice the effort, moved 5 of 58 random cases' barriers by over 0.1 eV: one down by 0.4 eV (53%), and four up by 8 to 14%. Another learned potential led DFT to a barrier over 0.1 eV lower in 2 of 27 (by 4 to 5%), and to such a deeper minimum in 1 of 28 (by 7% of its binding). Cells about twice as large moved 10 barriers by 0.05 eV on average (1.5% of their mean, but 45% of the smallest), and their binding energies by up to 7%, though the cases that depend most on the k-mesh weren't among them. In 4 cases VASP, on the same structures, differed by up to 0.02 eV in the barrier (at most 8%) and up to 0.13 eV in the binding energy (29% of that one).", "definitions": "A minimum counts if the guest has pulled none of the sheet's atoms from its place and lies within 4.2 Å of the defect's axis, or else only where no other was found. A landing is the lowest such one that an atom dropped from that side relaxed into, which can lie within the sheet, or at which the proposed paths stopped at over 1.9 Å from the middle on that side, if the way from there has the same top. A barrier is the path's top over that landing, so it leaves out the energy to get away again afterwards. The binding energy is the free atom's and the empty sheet's, less that of the deepest minimum that counts, which needn't lie on the path. A height is over the sheet's middle plane, as that lies about the atom. The solid metal is tetragonal In.", "empty_sheet": {"cell": "Hf16S30", "unstrained_lattice_constant_A": 3.633, "faces_are_alike": true, "widest_straight_channel_radius_to_the_nuclei_A": 2.2, "cell_moment_muB": {"r²SCAN+rVV10": 2.0, "HSE06+rVV10": 2.0, "rev-vdW-DF2": 2.0, "RPBE": 2.0}, "about_the_moments": "On the finer k-mesh r²SCAN+rVV10 gives the cell 1.78 μB, so these moments, and the splitting of any levels, come partly from the coarser one.", "highest_filled_and_lowest_empty_level_from_the_upper_vacuum_eV": {"r²SCAN+rVV10": [-5.05, -4.95], "HSE06+rVV10": [-5.07, -4.81]}, "about": "This is the lowest form that was found from starts near the plain cut. One whose atoms have hopped to other sites could be lower.", "largest_move_as_the_opening_relaxed_A": 0.38}, "free_atom_moment_muB": {"r²SCAN+rVV10": 1.0, "HSE06+rVV10": 1.0, "rev-vdW-DF2": 1.0, "RPBE": 1.0}, "outcome": "In r²SCAN+rVV10 the cell's moment is 1 μB at the upper landing and 3 at the top, so the barrier assumes that the spin changes freely on the way.", "energies": {"barrier_from_above_eV": {"r²SCAN+rVV10": 1.54, "HSE06+rVV10": 1.43, "rev-vdW-DF2": 1.75, "RPBE": 2.13}, "binding_energy_eV": {"r²SCAN+rVV10": 2.41, "HSE06+rVV10": 2.5, "rev-vdW-DF2": 2.36, "RPBE": 1.81}, "top_over_the_free_atom_eV": {"r²SCAN+rVV10": -0.87, "HSE06+rVV10": -1.07, "rev-vdW-DF2": -0.61, "RPBE": 0.31}, "deepest_minimum_over_the_solid_metal_eV": {"r²SCAN+rVV10": 0.24}, "top_over_the_solid_metal_eV": {"r²SCAN+rVV10": 1.78}, "deepest_minimum_over_an_adatom_on_the_perfect_sheet_eV": {"r²SCAN+rVV10": -0.18, "HSE06+rVV10": -0.29, "rev-vdW-DF2": -0.08, "RPBE": -0.05}, "top_over_an_adatom_on_the_perfect_sheet_eV": {"r²SCAN+rVV10": 1.37, "HSE06+rVV10": 1.14, "rev-vdW-DF2": 1.67, "RPBE": 2.08}}, "rates": {"about": "log₁₀ of the passages a second of an atom at the upper landing, by Arrhenius's law with an assumed, and not calculated, attempt frequency of 10¹³ per second. It leaves out getting away on the far side, and the atom's leaving by easier ways.", "at_100_C": {"r²SCAN+rVV10": -7.8, "HSE06+rVV10": -6.3, "rev-vdW-DF2": -10.6, "RPBE": -15.8, "spread_in_decades": 9.5}, "at_400_C": {"r²SCAN+rVV10": 1.5, "HSE06+rVV10": 2.3, "rev-vdW-DF2": -0.1, "RPBE": -2.9, "spread_in_decades": 5.2}}, "landing_from_above": {"height_A": 2.85, "nearest_neighbours_A": {"S": [3.05, 3.05], "Hf": [3.37]}, "guest_hirshfeld_moment_muB": 0.07, "guest_bader_charge_e": 0.34, "largest_move_of_a_sheet_atom_A": 0.26, "cell_moment_muB": {"r²SCAN+rVV10": 1.0, "HSE06+rVV10": 1.0, "rev-vdW-DF2": 1.0, "RPBE": 1.0}, "about_the_moments": "On the finer k-mesh r²SCAN+rVV10 gives the cell 0.78 μB, so these moments, and the splitting of any levels, come partly from the coarser one.", "highest_filled_and_lowest_empty_level_from_the_upper_vacuum_eV": {"r²SCAN+rVV10": [-4.88, -4.76], "HSE06+rVV10": [-4.91, -4.61]}}, "top_of_the_path": {"height_A": 0.0, "nearest_neighbours_A": {"Hf": [2.67, 2.67, 3.22, 3.22]}, "guest_hirshfeld_moment_muB": 0.37, "guest_bader_charge_e": -0.32, "largest_move_of_a_sheet_atom_A": 0.79, "cell_moment_muB": {"r²SCAN+rVV10": 3.0, "HSE06+rVV10": 3.0, "rev-vdW-DF2": 1.0, "RPBE": 3.0}, "about_the_moments": "On the finer k-mesh r²SCAN+rVV10 gives the cell 0.33 μB, so these moments, and the splitting of any levels, come partly from the coarser one.", "highest_filled_and_lowest_empty_level_from_the_upper_vacuum_eV": {"r²SCAN+rVV10": [-5.14, -5.01], "HSE06+rVV10": [-5.19, -4.87]}, "energy_of_bending_the_sheet_alone_eV": 1.77}, "path": {"about": "From above to below, in r²SCAN+rVV10, without the finer mesh. Energies count from the landing from above, and the images' include the smearing's entropy.", "steps": [{"minimum_eV": 0.0, "height_A": 2.85, "nearest_neighbours_A": {"S": [3.05, 3.05], "Hf": [3.37]}}, {"hop": "climbed", "images_height_A": [2.85, 2.72, 2.33, 1.31, 0.0, -1.1, -2.3, -2.73, -2.85], "images_eV": [0.0, 0.06, 0.28, 1.04, 1.78, 1.19, 0.32, 0.08, 0.0], "images_cell_moment_muB": [1.0, 1.0, 1.0, 1.0, 1.0, 1.0, 1.0, 1.0, 1.0]}, {"minimum_eV": 0.0, "height_A": -2.85, "nearest_neighbours_A": {"S": [3.05, 3.05], "Hf": [3.37]}}], "crosses_this_far_from_the_axis_A": 0.0}, "structures": {"about": "Cartesian positions in Å, from r²SCAN+rVV10, of the guest and of 24 of the sheet's atoms about its way.", "cell": [[14.533, 0.0, 0.0], [-7.267, 12.586, 0.0], [0.0, 0.0, 17.0]], "empty": ["Hf -1.06 1.83 0.00", "Hf -2.77 4.80 0.00", "S -0.89 3.70 1.48", "S -2.76 2.62 -1.48", "Hf 2.77 -4.80 0.00", "Hf 1.06 -1.83 0.00", "S 2.75 -2.62 1.48", "S 0.89 -3.70 -1.48", "Hf 2.98 1.72 -0.24", "S 4.49 0.56 1.36", "S 2.60 -0.50 -1.38", "Hf 0.92 4.74 -0.04", "S 2.73 3.61 1.36", "S 0.87 2.50 -1.38", "Hf 4.57 -1.57 -0.05", "S 4.68 2.70 -1.57", "S -4.68 -2.70 1.57", "Hf -4.57 1.57 0.05", "S -2.60 0.50 1.38", "S -4.49 -0.56 -1.36", "Hf -0.92 -4.74 0.05", "Hf -2.97 -1.72 0.24", "S -0.87 -2.50 1.38", "S -2.73 -3.61 -1.36"], "landing_from_above": ["In 1.72 1.00 2.69", "Hf -0.93 1.75 0.00", "Hf -2.76 4.77 0.03", "S -0.83 3.65 1.47", "S -2.72 2.60 -1.40", "Hf 2.75 -4.78 0.03", "Hf 1.05 -1.68 0.00", "S 2.75 -2.55 1.47", "S 0.89 -3.66 -1.40", "Hf 2.82 1.63 -0.43", "S 4.40 0.57 1.31", "S 2.67 -0.58 -1.55", "Hf 0.92 4.75 -0.08", "S 2.69 3.53 1.31", "S 0.83 2.60 -1.55", "Hf 4.58 -1.58 -0.08", "S 4.67 2.70 -1.58", "S -4.67 -2.69 1.60", "Hf -4.55 1.58 0.08", "S -2.56 0.50 1.40", "S -4.48 -0.55 -1.33", "Hf -0.91 -4.73 0.08", "Hf -2.96 -1.71 0.27", "S -0.85 -2.47 1.40", "S -2.72 -3.61 -1.33"], "top_of_the_path": ["In 0.00 0.00 0.00", "Hf -1.12 2.35 -0.60", "Hf -2.82 4.91 -0.15", "S -0.90 3.81 1.25", "S -3.08 2.87 -1.87", "Hf 2.82 -4.91 0.15", "Hf 1.12 -2.35 0.60", "S 3.08 -2.87 1.88", "S 0.90 -3.82 -1.25", "Hf 2.75 1.66 -0.24", "S 4.42 0.64 1.42", "S 2.48 -0.74 -1.01", "Hf 0.96 4.89 -0.13", "S 2.61 3.60 1.32", "S 1.00 2.85 -1.72", "Hf 4.54 -1.61 0.23", "S 4.56 2.61 -1.52", "S -4.56 -2.61 1.52", "Hf -4.54 1.61 -0.23", "S -2.48 0.74 1.01", "S -4.42 -0.64 -1.42", "Hf -0.96 -4.89 0.13", "Hf -2.75 -1.66 0.24", "S -1.00 -2.85 1.72", "S -2.61 -3.59 -1.32"]}, "run_times": ["relaxation with r²SCAN+rVV10 in our DFT code (3 atoms): 8 s on 8 vCPUs (AMD EPYC).", "starting structures, relaxed by the learned potential PET-MAD-S 1.6 (46 atoms): 45 s on 4 vCPUs (AMD EPYC).", "r²SCAN+rVV10 relaxations in our DFT code, with searches for lower electronic states, 20 runs (46 to 47 atoms): 155 to 911 s each on 16 vCPUs (AMD EPYC, Intel Xeon).", "a search for resting places and paths, by the learned potential PET-MAD-S 1.6 (47 atoms): 258 s on 8 vCPUs (AMD EPYC).", "r²SCAN+rVV10 climbing elastic band in our DFT code, with a search for lower electronic states at its top, 4 runs (47 atoms): 1,001 to 2,333 s each on 16 vCPUs (Intel Xeon).", "single points in our DFT code, with searches for lower electronic states, by r²SCAN+rVV10, rev-vdW-DF2, RPBE, 5 runs (1 to 47 atoms): 186 to 1,846 s each on 16 vCPUs (AMD EPYC, Intel Xeon, Intel Xeon Platinum 8259CL).", "HSE06+rVV10 single point in our DFT code, started from r²SCAN+rVV10's, with searches for lower electronic states, 2 runs (47 atoms): 33 to 62 s each on one H100.", "single points in our DFT code, with searches for lower electronic states, by r²SCAN+rVV10 (46 atoms): 237 s on 16 vCPUs (AMD EPYC).", "HSE06+rVV10 single point in our DFT code, started from r²SCAN+rVV10's, with searches for lower electronic states, 2 runs (1 to 46 atoms): 35 to 38 s each on one H200.", "r²SCAN+rVV10 relaxation of the solid metal in our DFT code (1 atoms): 25 s on 8 vCPUs (AMD EPYC)."]}